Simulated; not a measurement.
{"formula": "Sc2GeS4", "space_group": "Pnma", "property": "Seebeck coefficient against doping and temperature", "of": {"carriers": "electrons"}, "method": {"name": "Boltzmann equation at a constant relaxation time, on HSE06's bands with spin–orbit coupling, as our own script fitted them to its levels and r²SCAN's", "program": "The DFT code and BoltzTraP2 26.3.1", "known_error": "In our only tests with gaps over 1 eV in r²SCAN, on three oxides and TiCoSb, whose gaps reach 2.2 eV, it fell short of all 14 measured coefficients, typically by a third. Our checks add no k-points between the lines that a note describes, so a value can occasionally be off by several times what they show, above all where many bands cross near an edge, as in a supercell."}, "notes": ["Each mass is that of one parabolic band with as many electrons and the same conductivity or Seebeck coefficient.", "The values without an axis are for grains of all orientations side by side.", "While one sign of carrier conducts, the coefficient depends on how the relaxation time changes with energy, and not on its length. The second set of values has scattering in proportion to the density of states, which in doped crystals missed measurements by more, nearly always falling short, and sometimes had the wrong sign.", "The highest power factor is sought among the dopings of 10¹⁷ to 10²¹ per cm³ that give the coefficient the carriers' own sign, and leave the Fermi level within 0.5 eV of the gap.", "Doping only moves the Fermi level in the static crystal's bands, which is crude at 10²¹ per cm³. Phonon drag and polarons are left out, and whether the crystal can be so doped or so heated isn't calculated.", "The remaining notes are on the crystal's structure and ground state.", "The gap in r²SCAN is typically 20 to 30% too narrow, by our tests."], "structure": {"cell": {"a": 11.869, "b": 3.719, "c": 13.451}, "sites": [["Sc", "4c", 0.0797, 0.25, 0.1195], ["Sc", "4c", 0.0823, 0.25, 0.5863], ["Ge", "4c", 0.3055, 0.25, 0.329], ["S", "4c", 0.0827, 0.25, 0.9255], ["S", "4c", 0.2884, 0.25, 0.6644], ["S", "4c", 0.3784, 0.25, 0.9667], ["S", "4c", 0.4631, 0.25, 0.2204]], "relaxed_in": "r²SCAN", "starting_structure": "a calculated one from the Alexandria database"}, "values": {"net_doping_per_cm3": [1e+18, 1e+19, 1e+20, 1e+21], "seebeck_coefficient_microvolt_per_K": {"300 K": [-536, -341, -166, -55], "600 K": [-646, -449, -258, -98], "900 K": [-704, -506, -310, -132]}, "seebeck_coefficient_with_scattering_by_density_of_states_microvolt_per_K": {"300 K": [-474, -277, -100, -19], "600 K": [-568, -371, -182, -47], "900 K": [-629, -432, -238, -77]}, "seebeck_coefficient_by_axis_microvolt_per_K": {"a": {"300 K": [-532, -336, -160, -45], "600 K": [-632, -434, -243, -72], "900 K": [-678, -480, -284, -96]}, "b": {"300 K": [-550, -355, -182, -71], "600 K": [-673, -476, -285, -123], "900 K": [-734, -536, -340, -158]}, "c": {"300 K": [-522, -326, -148, -17], "600 K": [-611, -413, -220, null], "900 K": [-655, -457, -260, null]}}, "conductivity_over_relaxation_time_1e18_per_ohm_m_s": {"300 K": [0.035, 0.35, 3.4, 28], "600 K": [0.032, 0.31, 3.1, 25], "900 K": [0.027, 0.27, 2.7, 23]}, "conductivity_over_relaxation_time_by_axis_1e18_per_ohm_m_s": {"a": {"300 K": [0.035, 0.35, 3.3, 24], "600 K": [0.029, 0.29, 2.8, 20], "900 K": [0.023, 0.23, 2.2, 16]}, "b": {"300 K": [0.042, 0.42, 4.3, 46], "600 K": [0.044, 0.44, 4.4, 45], "900 K": [0.044, 0.44, 4.4, 43]}, "c": {"300 K": [0.029, 0.29, 2.7, 14], "600 K": [0.022, 0.21, 2.0, null], "900 K": [0.015, 0.15, 1.4, null]}}, "undoped_seebeck_coefficient_microvolt_per_K": {"900 K": null}, "undoped_seebeck_coefficient_with_scattering_by_density_of_states_microvolt_per_K": {"900 K": 599}, "undoped_seebeck_coefficient_by_axis_microvolt_per_K": {"a": {"900 K": -689}, "b": {"900 K": 55}, "c": {"900 K": null}}, "undoped_conductivity_over_relaxation_time_1e18_per_ohm_m_s": {"900 K": 5.4e-05}, "undoped_conductivity_over_relaxation_time_by_axis_1e18_per_ohm_m_s": {"a": {"900 K": 2.9e-05}, "b": {"900 K": 9.2e-05}, "c": {"900 K": 4.1e-05}}, "undoped_carriers_of_each_sign_per_cm3": {"900 K": 960000000000000.0}, "fermi_level_above_the_conduction_band_bottom_eV": {"300 K": [-0.1, -0.03, 0.04, 0.2], "600 K": [-0.25, -0.13, -0.01, 0.18], "900 K": [-0.44, -0.26, -0.08, 0.15]}, "conductivity_mass_in_electron_masses": {"300 K": [0.79, 0.8, 0.82, 1.0], "600 K": [0.89, 0.9, 0.92, 1.1], "900 K": [1.0, 1.0, 1.1, 1.2]}, "seebeck_mass_in_electron_masses": {"300 K": [1.4, 1.4, 1.5, 1.8], "600 K": [1.6, 1.6, 1.7, 1.8], "900 K": [1.7, 1.7, 1.7, 1.7]}, "highest_power_factor_over_relaxation_time_1e10_W_per_m_K2_s": {"300 K": 11, "600 K": 28, "900 K": 42}, "doping_at_that_power_factor_per_cm3": {"300 K": 3e+20, "600 K": 5e+20, "900 K": 6e+20}, "seebeck_coefficient_at_that_power_factor_microvolt_per_K": {"300 K": -100, "600 K": -146, "900 K": -165}, "gap_of_these_bands_eV": 1.88}, "ground_state": {"method": "r²SCAN", "program": "dft", "energy_above_hull_meV_per_atom": 78, "magnetic_order": "none"}, "notes_on_the_results": {"notes": ["The bands are r²SCAN's, corrected by a fit to HSE06's own levels at 34 k-points. Near the edges the fit misses a point that is left out of it by about 4 meV, on average.", "The bands have a gap of 1.88 eV, against a gap of 1.37 eV in r²SCAN with spin–orbit coupling.", "The sums count the calculated bands' states within 1.2 eV of the band edges, with BoltzTraP2's limit on the Fermi function's argument (fd._FD_XMAX) set to 60. For the second set, our script finds the mean squared velocity at each energy in bins of 0.005 meV, on up to eight randomly shifted k-meshes.", "BoltzTraP2 interpolated the bands from 504 k-points that symmetry leaves distinct, and misses further points near the edges by about 2 meV. The crystal's lattice planes lie up to 13.5 Å apart, so each k-point near a band edge was put on a line of 16 across the zone, at right angles to those planes. As a check, the sums were repeated with lines of half as many, and with a Fourier series that is smoother from one line to the next, each time with other random shifts. That changes the given tables of Seebeck coefficients and conductivities by 5% or less, with a coefficient's size taken as at least 86 μV/K and at most 500. Any that it changes by over 5%, or doesn't give, is null, as is an axis's coefficient wherever its conductivity is. So is any mass or power factor that rests on one, or itself changes by over 10%, or whose best doping isn't settled.", "The undoped values hang on the gap, and the coefficient above all on the assumption that electrons and holes have the same relaxation time. At 900 K they hold only for a perfect crystal, since a real one's defects can outnumber so few carriers. At 300 and 600 K so few carriers cross the gap that they aren't given."]}, "run_times": {"this_property": ["r²SCAN+SOC single point with band energies, 6 runs (28 atoms, 20 k-points): from 17 s (bands at 9 k-points) to 1.9 min (bands at 44 k-points) on 16 vCPUs, summing to 4.5 min.", "Gaussian-process model of a hybrid's correction to the bands, 3 runs: 1 to 2 s each on 4 vCPUs, summing to 5 s.", "HSE06+SOC single point with band energies, 4 runs (28 atoms, 6 k-points, light settings): from 89 s (bands at 6 k-points) to 4.0 min (bands at 9 k-points) on 32 vCPUs, summing to 9.7 min.", "r²SCAN+SOC single point with band energies, 7 runs (28 atoms, 20 k-points, bands at 57 k-points): 75 s to 5.5 min each on 16 vCPUs (Intel Xeon), summing to 19 min.", "BoltzTraP2, band interpolation and Boltzmann transport, 3 runs (28 atoms, 19 bands): from 12 s (272 irreducible k-points) to 16 s (504 irreducible k-points) on 4 vCPUs (AMD EPYC), summing to 43 s.", "Together these used 11 vCPU-hours."]}}